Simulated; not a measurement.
{"formula": "Sc2Rh3Sn", "space_group": "P-3m1", "property": "plasma frequency and Fermi velocity", "method": {"name": "r²SCAN", "program": "The DFT code and BoltzTraP2 26.3.1", "known_error": "In our tests on 28 metals, its plasma frequencies missed the measured ones by 13% in the median and were mostly too high, most of all in the magnets Fe and FeSn, at 1.7 and 2.6 times the measured."}, "notes": ["BoltzTraP2 interpolated the bands from 846 irreducible k-points. The sums over the Fermi surface are at 300 K, without spin–orbit coupling. The plasma frequency is Drude's, unscreened. All electrons are taken to have one mean free path λ, which isn't calculated. Correlations that make electrons heavier are left out.", "These are the figures of the magnetic order that is given, and can change much with that order."], "caution": "The crystal's structure or ground state is in some doubt; see the notes after the results.", "structure": {"cell": {"a": 4.528, "c": 11.119}, "sites": [["Sc", "1a", 0, 0, 0], ["Sc", "1b", 0, 0, 0.5], ["Sc", "2d", "1/3", "2/3", 0.1704], ["Rh", "2c", 0, 0, 0.2484], ["Rh", "2d", "1/3", "2/3", 0.4194], ["Rh", "2d", "1/3", "2/3", 0.9177], ["Sn", "2d", "1/3", "2/3", 0.6673]], "relaxed_in": "r²SCAN", "starting_structure": "a calculated one from the Alexandria database"}, "values": {"plasma_frequency_eV": 3.18, "rms_fermi_velocity_1e5_m_per_s": 3.34, "resistivity_times_mean_free_path_1e-16_ohm_m2": 17.8, "lowest_plasma_frequency_eV": 3.14, "highest_plasma_frequency_eV": 3.2, "resistivity_times_mean_free_path_along_best_axis_1e-16_ohm_m2": 17.6, "resistivity_times_mean_free_path_along_worst_axis_1e-16_ohm_m2": 18.4, "spin_polarisation_of_current_percent": 26}, "ground_state": {"method": "r²SCAN", "program": "dft", "energy_above_hull_meV_per_atom": 18, "magnetic_order": "ferromagnetic", "kind_of_order_is_decided_in_this_method": false}, "notes_on_the_results": {"notes": ["The plasma frequency is 3.20 eV in the ab plane and 3.14 along c, with a root mean square of 3.18.", "The resistivity times λ is 17.6 × 10⁻¹⁶ Ω m² in the ab plane and 18.4 along c, with a harmonic mean of 17.8.", "The mean plasma frequency is 2.53 eV for the majority spin and 1.93 eV for the minority spin, which add in squares. In these sums the two spins have 0.33 and 0.24 states per eV and atom, with root-mean-square velocities of 3.50 and 3.12 × 10⁵ m/s. With one relaxation time, the current's spin polarisation is 26%, in favour of the majority spin.", "The remaining notes are on the crystal's structure and ground state.", "The magnetic order is undecided, since the lowest states are too close to rank with confidence. DFT often gives a metal weak moments that the real one lacks, so this one's may not be real."]}, "run_times": {"this_property": ["r²SCAN single point with band energies, 8 runs (12 atoms, 605 k-points, spin-polarised): from 22 s (bands at 303 k-points) to 43 s (bands at 320 k-points) on 16 vCPUs, summing to 4.0 min.", "BoltzTraP2, band interpolation and Boltzmann transport, 4 runs (12 atoms, 11 bands): from 6 s (54 irreducible k-points) to 14 s (846 irreducible k-points) on 4 vCPUs (AMD EPYC), summing to 37 s.", "Together these used 66 vCPU-minutes."]}}